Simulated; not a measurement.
{"formula": "Gd2InSbO7", "space_group": "Imma", "property": "Bader charges", "method": {"name": "r²SCAN, with Bader's analysis of the density", "program": "our DFT code", "known_error": "In our tests on over 100 crystals, our DFT code's and VASP's mean charges of an element differed by 0.01 e in the median, and by about 0.3 e at most, in perchlorates, where our DFT code's match a calculation with all the electrons."}, "notes": ["Sites are numbered by element in the order of the structure's list, and are given only where an element's atoms differ by 0.05 e or more.", "A Bader charge is not an oxidation state: in a salt it's usually smaller, and in an alloy it also counts how the atoms share the space.", "Our own script averages the atoms' charges, and gives any maximum of the density on a bond between two like atoms of a non-metal or metalloid to those atoms.", "The values leave out spin–orbit coupling.", "The remaining notes are on the crystal's structure and ground state.", "The gap in r²SCAN is typically 20 to 30% too narrow, by our tests.", "r²SCAN can choose the wrong magnetic order, or give one to a crystal that really has none."], "values": {"mean_charges_e": {"Gd": 2.2, "In": 1.99, "Sb": 3.07, "O": -1.35}, "charges_of_unlike_sites_e": {"O1": -1.4, "O2": -1.35, "O3": -1.35, "O4": -1.34}, "mean_basin_volumes_Å3": {"Gd": 14.5, "In": 11.8, "Sb": 9.0, "O": 13.6}}, "structure": {"cell": {"a": 7.346, "b": 7.518, "c": 10.493}, "sites": [["Gd", "4a", 0, 0, 0], ["Gd", "4c", 0.25, 0.25, 0.25], ["In", "4d", 0.25, 0.25, 0.75], ["Sb", "4b", 0, 0, 0.5], ["O", "4e", 0, 0.25, 0.1287], ["O", "4e", 0, 0.25, 0.4345], ["O", "4e", 0, 0.25, 0.8534], ["O", "16j", 0.1991, 0.0251, 0.6247]], "relaxed_in": "r²SCAN", "starting_structure": "a calculated one from the Materials Project"}, "ground_state": {"method": "r²SCAN", "program": "our DFT code", "energy_above_hull_meV_per_atom": 0, "magnetic_order": "ferrimagnetic"}, "notes_on_the_results": {"notes": ["The remaining notes are on the crystal's structure and ground state.", "Its opposed Gd moments are equal, as in an antiferromagnet, and it counts as ferrimagnetic only because no symmetry relates their sites."]}, "run_times": {"this_property": ["Our DFT code, r²SCAN single point with Bader charges (22 atoms, 5×5×5 k-mesh, spin-polarised): 52 s on 16 vCPUs (Intel Xeon)."]}}